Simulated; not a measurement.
{"formula": "CoTa2O6", "space_group": "P4_2/mnm", "property": "infrared spectrum", "method": {"name": "r²SCAN+U (U = 2.3 eV on Co), from the harmonic vibrations at Γ and the Born charges, with those charges from Berry phases, and with the electronic permittivity in HSE06", "program": "dft", "known_error": "In our tests of r²SCAN on 200 measured infrared and Raman lines of 41 crystals, half of the frequencies were within 1.6% and nine in ten within 7%, soft ones worst, but no intensity was compared with a measurement; none of those tests was on a magnet."}, "notes": ["By symmetry, the optical modes are 4A1g + 2B1g + 4B2g + 6Eg, seen in Raman spectra alone; 4A2u + 8Eu, seen in infrared spectra alone; and A1u + 2A2g + 5B1u + B2u, seen in neither.", "The magnetic order has less symmetry than the atoms, and the modes are averaged over its domains, so any splitting that it causes is left out.", "The lines are at their harmonic, transverse frequencies. Stability away from Γ wasn't calculated. Intensities are areas, averaged over directions and for a mole of the formula as it's written. A relative one has the largest as 100, and is null where symmetry forbids the line. Brackets give the direction of the field that is absorbed. Only the main shares of the kinetic energy are given. A line with no motion named may still stretch bonds.", "The values leave out spin–orbit coupling.", "The remaining notes are on the crystal's structure and ground state.", "In our tests on oxides, the gap in r²SCAN with a U missed measured ones by 0.5 eV on average, and was about as often too wide as too narrow.", "r²SCAN+U can choose the wrong magnetic order, or give one to a crystal that really has none."], "caution": "Some of these results are doubtful; see the notes after them.", "values": {"infrared_active_lines": 12, "strongest_line_cm-1": 219, "its_intensity_km_per_mol": 4041, "total_intensity_km_per_mol": 13529, "highest_polar_longitudinal_frequency_cm-1": 877, "lines": [{"frequency_cm-1": 32, "symmetry": "Eg", "relative_intensity": null, "raman_active": true, "kinetic_energy": "Ta 99%"}, {"frequency_cm-1": 124, "symmetry": "B1u", "relative_intensity": null, "raman_active": false, "kinetic_energy": "Ta 78%, Co 17%"}, {"frequency_cm-1": 128, "symmetry": "Eu (⊥ c)", "relative_intensity": 0, "raman_active": false, "kinetic_energy": "Co 61%, Ta 34%"}, {"frequency_cm-1": 132, "symmetry": "B1g", "relative_intensity": null, "raman_active": true, "kinetic_energy": "O 100%"}, {"frequency_cm-1": 178, "symmetry": "Eg", "relative_intensity": null, "raman_active": true, "kinetic_energy": "Ta 66%, O 34%"}, {"frequency_cm-1": 191, "symmetry": "Eu (⊥ c)", "relative_intensity": 3, "raman_active": false, "kinetic_energy": "Co 75%, Ta 22%"}, {"frequency_cm-1": 200, "symmetry": "A1u", "relative_intensity": null, "raman_active": false, "kinetic_energy": "O 100%"}, {"frequency_cm-1": 209, "symmetry": "B2g", "relative_intensity": null, "raman_active": true, "kinetic_energy": "Ta 86%"}, {"frequency_cm-1": 216, "symmetry": "A2g", "relative_intensity": null, "raman_active": false, "kinetic_energy": "O 100%"}, {"frequency_cm-1": 219, "symmetry": "Eu (⊥ c)", "relative_intensity": 100, "raman_active": false, "kinetic_energy": "O 78%"}, {"frequency_cm-1": 229, "symmetry": "Eg", "relative_intensity": null, "raman_active": true, "kinetic_energy": "O 71%, Ta 29%"}, {"frequency_cm-1": 238, "symmetry": "A1g", "relative_intensity": null, "raman_active": true, "kinetic_energy": "Ta 98%"}, {"frequency_cm-1": 239, "symmetry": "Eu (⊥ c)", "relative_intensity": 0, "raman_active": false, "kinetic_energy": "Ta 49%, Co 40%"}, {"frequency_cm-1": 241, "symmetry": "A2u (∥ c)", "relative_intensity": 5, "raman_active": false, "kinetic_energy": "Co 75%, Ta 21%"}, {"frequency_cm-1": 243, "symmetry": "B1u", "relative_intensity": null, "raman_active": false, "kinetic_energy": "Co 79%, Ta 16%"}, {"frequency_cm-1": 285, "symmetry": "A2u (∥ c)", "relative_intensity": 96, "raman_active": false, "kinetic_energy": "O 77%", "motion": "stretches Ta–O and Co–O"}, {"frequency_cm-1": 304, "symmetry": "Eu (⊥ c)", "relative_intensity": 0, "raman_active": false, "kinetic_energy": "O 100%"}, {"frequency_cm-1": 315, "symmetry": "B1g", "relative_intensity": null, "raman_active": true, "kinetic_energy": "O 100%"}, {"frequency_cm-1": 395, "symmetry": "Eg", "relative_intensity": null, "raman_active": true, "kinetic_energy": "O 95%", "motion": "stretches Co–O"}, {"frequency_cm-1": 403, "symmetry": "B2u", "relative_intensity": null, "raman_active": false, "kinetic_energy": "O 100%"}, {"frequency_cm-1": 419, "symmetry": "B1u", "relative_intensity": null, "raman_active": false, "kinetic_energy": "O 95%", "motion": "stretches Co–O"}, {"frequency_cm-1": 426, "symmetry": "A2g", "relative_intensity": null, "raman_active": false, "kinetic_energy": "O 100%"}, {"frequency_cm-1": 429, "symmetry": "Eu (⊥ c)", "relative_intensity": 5, "raman_active": false, "kinetic_energy": "O 93%", "motion": "stretches Co–O"}, {"frequency_cm-1": 445, "symmetry": "Eg", "relative_intensity": null, "raman_active": true, "kinetic_energy": "O 100%", "motion": "stretches Ta–O"}, {"frequency_cm-1": 466, "symmetry": "A1g", "relative_intensity": null, "raman_active": true, "kinetic_energy": "O 99%", "motion": "stretches Co–O"}, {"frequency_cm-1": 499, "symmetry": "Eu (⊥ c)", "relative_intensity": 65, "raman_active": false, "kinetic_energy": "O 93%", "motion": "stretches Ta–O and Co–O"}, {"frequency_cm-1": 523, "symmetry": "B2g", "relative_intensity": null, "raman_active": true, "kinetic_energy": "O 93%", "motion": "stretches Co–O"}, {"frequency_cm-1": 544, "symmetry": "A2u (∥ c)", "relative_intensity": 7, "raman_active": false, "kinetic_energy": "O 100%", "motion": "stretches Ta–O"}, {"frequency_cm-1": 570, "symmetry": "Eu (⊥ c)", "relative_intensity": 52, "raman_active": false, "kinetic_energy": "O 100%", "motion": "stretches Ta–O"}, {"frequency_cm-1": 574, "symmetry": "Eg", "relative_intensity": null, "raman_active": true, "kinetic_energy": "O 100%", "motion": "stretches Ta–O"}, {"frequency_cm-1": 627, "symmetry": "B1u", "relative_intensity": null, "raman_active": false, "kinetic_energy": "O 100%", "motion": "stretches Ta–O"}, {"frequency_cm-1": 641, "symmetry": "A1g", "relative_intensity": null, "raman_active": true, "kinetic_energy": "O 100%", "motion": "stretches Ta–O"}, {"frequency_cm-1": 676, "symmetry": "B2g", "relative_intensity": null, "raman_active": true, "kinetic_energy": "O 94%", "motion": "stretches Ta–O and Co–O"}, {"frequency_cm-1": 677, "symmetry": "A1g", "relative_intensity": null, "raman_active": true, "kinetic_energy": "O 100%", "motion": "stretches Co–O and Ta–O"}, {"frequency_cm-1": 693, "symmetry": "B1u", "relative_intensity": null, "raman_active": false, "kinetic_energy": "O 95%", "motion": "stretches Ta–O"}, {"frequency_cm-1": 865, "symmetry": "A2u (∥ c)", "relative_intensity": 2, "raman_active": false, "kinetic_energy": "O 100%", "motion": "stretches Ta–O"}, {"frequency_cm-1": 888, "symmetry": "B2g", "relative_intensity": null, "raman_active": true, "kinetic_energy": "O 99%", "motion": "stretches Ta–O"}]}, "structure": {"cell": {"a": 4.749, "c": 9.162}, "sites": [["Co", "2a", 0, 0, 0], ["Ta", "4e", 0, 0, 0.331], ["O", "4f", 0.3114, 0.3114, 0], ["O", "8j", 0.2954, 0.2954, 0.3231]], "relaxed_in": "r²SCAN+U (U = 2.3 eV on Co)", "starting_structure": "a measured one from the Crystallography Open Database"}, "ground_state": {"method": "r²SCAN+U", "program": "dft", "energy_above_hull_meV_per_atom": 0, "magnetic_order": "antiferromagnetic"}, "notes_on_the_results": {"notes": ["The field's k-mesh was a little too coarse. So HSE06's response is corrected by half of the change that PBEsol+U shows from that mesh to a converged one, since HSE06's electronic permittivity changed by about that share in our tests. Uncorrected, the mean electronic permittivity is 4.79. In our tests HSE06's electronic permittivity was 5% below the measured one in MnO, and 7 to 25% below PBEsol+U's in four oxides.", "The second strongest line, at 285 cm⁻¹, is 96% as strong as the strongest, so a small error could make them change places.", "The Born charges, as means over directions and each element's atoms, are 2.37 for Co, 7.33 for Ta and −2.84 for O."]}, "run_times": {"this_property": ["r²SCAN+U finite-difference Γ-point phonons with their ground state (36 atoms, 24 k-points, spin-polarised): 51 min on 16 vCPUs (AMD EPYC).", "r²SCAN+U single point with Berry-phase polarisation, 31 runs (36 atoms, 45 k-points, spin-polarised): 2.0 to 8.2 min each on 16 vCPUs, summing to 2.1 h.", "HSE06 single point (36 atoms, 12 k-points, spin-polarised): 7.4 min on 16 vCPUs (AMD EPYC).", "HSE06 DFPT permittivity and Born charges with their ground state (36 atoms, 12 k-points, spin-polarised): 58 min on 32 vCPUs (AMD EPYC).", "PBEsol+U single point, 2 runs (36 atoms, 24 k-points, spin-polarised): 26 to 38 s each on 4 vCPUs (AMD EPYC).", "PBEsol+U single point (36 atoms, 90 k-points, spin-polarised): 23 s on 16 vCPUs (AMD EPYC).", "PBEsol+U search for the lowest filling of the orbitals (36 atoms, 12 k-points, spin-polarised, light settings): 2.7 min on 4 vCPUs (AMD EPYC).", "PBEsol+U single point with band energies, 3 runs (36 atoms, 90 k-points, spin-polarised): from 26 s (bands at 19 k-points) to 41 s (bands at 55 k-points) on 16 vCPUs (AMD EPYC), summing to 94 s.", "PBEsol+U DFPT permittivity and Born charges with their ground state, 2 runs (36 atoms, spin-polarised): 2.1 min (12 k-points) and 5.3 min (32 k-points, 32-point k-mesh for the field's response in a reduced basis) on 16 vCPUs (AMD EPYC).", "Together these used 83 vCPU-hours."]}}